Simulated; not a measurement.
{"formula": "Ge3Cl5F", "space_group": "Cm", "property": "effective masses", "method": {"name": "r²SCAN+rVV10 without spin–orbit coupling or phonons, as the bare bands' conductivity masses, averaged over each edge's carriers at 300 K", "program": "The DFT code and BoltzTraP2 26.3.1", "known_error": "We have no test on bands as narrow as its holes', whose masses depend strongly on the functional, and whose real carriers often hop as small polarons, while in our tests the electrons' masses of 12 semiconductors were 8% off HSE06's."}, "notes": ["A carrier's mass is the harmonic mean over directions.", "The distance to the next band is the least at one k-point, among the states within 0.1 eV of the edge.", "Coordinates of k are in the reciprocal axes of the conventional cell.", "The remaining notes are on the crystal's structure and ground state.", "The gap of a halide in r²SCAN+rVV10 is typically 25 to 35% too narrow, by our tests."], "caution": "The crystal's structure or ground state is in some doubt; see the notes after the results.", "structure": {"cell": {"a": 11.068, "b": 8.655, "c": 9.799, "beta": 96.52}, "sites": [["Ge", "2a", 0, 0, 0], ["Ge", "2a", 0.0723, 0, 0.6328], ["Ge", "2a", 0.3696, 0, 0.3024], ["Ge", "2a", 0.471, 0, 0.8474], ["Ge", "2a", 0.7075, 0, 0.5862], ["Ge", "2a", 0.7704, 0, 0.2167], ["Cl", "2a", 0.1741, 0, 0.8749], ["Cl", "2a", 0.2584, 0, 0.5596], ["Cl", "2a", 0.4913, 0, 0.101], ["Cl", "2a", 0.9529, 0, 0.3521], ["Cl", "4b", 0.0575, 0.3104, 0.5805], ["Cl", "4b", 0.234, 0.192, 0.2154], ["Cl", "4b", 0.4017, 0.3085, 0.8627], ["F", "2a", 0.6335, 0, 0.8586], ["F", "2a", 0.6837, 0, 0.376]], "relaxed_in": "r²SCAN+rVV10", "starting_structure": "a calculated one from the Alexandria database"}, "values": {"electron_mass_mₑ": 0.83, "electron_masses_by_direction_mₑ": {"along b": 0.31, "at 18° from [101]": 4.9, "at 11° from [10−1]": 8.2}, "electron_density_of_states_mass_mₑ": 2.7, "effective_density_of_conduction_states_at_300_K_per_cm3": 1.1e+20, "conduction_bottom_at": "zone-boundary point k = (0.5, 0.5, 0)", "distance_to_the_next_conduction_band_eV": 0.15, "hole_mass_mₑ": 5.4, "hole_masses_by_direction_mₑ": {"at 13° from [10−1]": 4.0, "along b": 6.5, "at 20° from [101]": 6.8}, "hole_density_of_states_mass_mₑ": 5.1, "effective_density_of_valence_states_at_300_K_per_cm3": 2.9e+20, "valence_top_at": "zone-boundary point k = (1, 0, 0)", "distance_to_the_next_valence_band_eV": 0.05}, "ground_state": {"method": "r²SCAN+rVV10", "program": "dft", "energy_above_hull_meV_per_atom": 71, "magnetic_order": "none"}, "notes_on_the_results": {"notes": ["The remaining notes are on the crystal's structure and ground state.", "The crystal's relaxation moved far from the starting structure."]}, "run_times": {"this_property": ["r²SCAN+rVV10 single point with band energies, 6 runs (18 atoms, 24 k-points): from 17 s (bands at 42 k-points) to 3.0 min (bands at 320 k-points) on 16 vCPUs, summing to 9.2 min.", "BoltzTraP2, band interpolation and Boltzmann transport (18 atoms, 5 bands, 791 irreducible k-points): 33 s on 4 vCPUs (AMD EPYC).", "Together these used 2.5 vCPU-hours."]}}